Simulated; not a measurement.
{"material": "amorphous Al₇₀Ta₂₄Ti₆ oxide", "nominal_atomic_percent": {"Al": 25.27, "O": 63.9, "Ta": 8.66, "Ti": 2.17}, "how_its_cells_were_made": "The learned potential PET-MAD-S 1.6 cooled 6 melts of about 99 atoms (starting temperature 3800 to 4300 K) at 83 to 94 K/ps, with its pressure corrected to DFT's, to 45% of their starting temperature, and then to 300 K in a few ps. VASP, in r²SCAN+rVV10 without spin, then relaxed each glass's atoms and volume at 0 K. Springs kept the hot anions from pairing. So fast a quench leaves more disorder than a real glass has, and the composition may really crystallise or unmix.", "cell": "Number 5 of 6. One cell's values scatter about the glass's.", "atoms_in_the_cell": {"Al": 24, "O": 62, "Ta": 8, "Ti": 3}, "structure": {"method": "A learned potential's quench, last relaxed in r²SCAN+rVV10 by our DFT code.", "cubic_cell_side_angstrom": 10.348, "positions_angstrom": {"Al": [[5.34, 10.29, 5.62], [9.72, 6.69, 6.86], [5.02, 6.29, 1.56], [1.22, 9.88, 2.0], [10.1, 0.71, 4.51], [0.22, 4.81, 0.42], [0.38, 3.72, 5.54], [7.47, 1.27, 4.24], [1.57, 2.72, 2.87], [1.14, 8.25, 4.77], [1.84, 1.43, 9.0], [3.67, 1.09, 1.36], [3.25, 3.22, 7.42], [4.24, 2.06, 4.33], [9.19, 6.77, 1.69], [8.7, 9.74, 2.03], [2.85, 3.99, 0.35], [1.47, 4.79, 8.24], [2.16, 6.75, 1.17], [1.6, 7.95, 7.74], [2.29, 0.25, 6.23], [8.53, 7.15, 4.25], [4.13, 6.15, 8.95], [5.74, 2.61, 6.62]], "O": [[3.65, 0.47, 5.11], [6.92, 3.94, 6.53], [9.62, 2.76, 6.67], [8.22, 9.97, 8.66], [0.2, 0.79, 8.79], [7.76, 3.0, 3.73], [3.89, 7.16, 0.3], [2.24, 3.13, 9.21], [3.26, 7.67, 8.36], [6.5, 6.6, 0.55], [1.01, 6.33, 7.45], [0.74, 9.65, 3.73], [1.26, 3.62, 1.36], [10.1, 9.87, 0.98], [10.15, 4.4, 9.04], [5.87, 0.74, 7.16], [1.98, 8.83, 6.24], [8.5, 0.66, 5.61], [4.31, 9.74, 1.16], [8.38, 6.16, 7.93], [5.67, 6.49, 8.06], [5.01, 2.99, 8.25], [3.29, 5.0, 7.94], [4.04, 2.73, 0.81], [0.42, 2.37, 4.18], [7.99, 2.17, 8.27], [9.94, 7.52, 5.24], [2.76, 0.51, 10.16], [5.24, 7.72, 2.69], [7.13, 4.4, 9.21], [5.86, 1.28, 10.06], [0.54, 0.58, 6.11], [6.47, 9.91, 4.2], [2.79, 1.25, 7.55], [1.9, 5.5, 10.12], [4.34, 5.82, 5.26], [2.04, 1.09, 2.21], [4.55, 4.86, 10.29], [5.94, 1.77, 5.0], [8.77, 8.14, 2.78], [7.23, 6.98, 5.39], [1.41, 8.86, 9.29], [1.6, 3.67, 6.79], [3.26, 5.64, 2.13], [8.82, 0.67, 3.19], [3.16, 3.27, 3.51], [4.15, 3.03, 5.9], [9.99, 8.35, 7.74], [7.03, 3.13, 1.06], [4.77, 1.06, 2.81], [5.8, 5.03, 2.67], [8.75, 5.15, 0.84], [5.06, 8.61, 6.12], [2.12, 8.52, 1.35], [9.01, 7.6, 10.33], [5.08, 9.26, 9.11], [2.26, 7.14, 4.03], [9.5, 5.01, 6.13], [0.5, 6.29, 1.58], [7.09, 9.73, 1.36], [1.23, 4.76, 4.33], [8.58, 5.76, 3.18]], "Ta": [[5.65, 9.51, 2.49], [5.68, 3.2, 10.04], [3.32, 8.94, 9.93], [8.44, 4.1, 7.58], [2.92, 5.39, 4.03], [9.23, 1.01, 7.39], [7.47, 4.29, 2.48], [5.58, 6.87, 6.23]], "Ti": [[7.69, 6.1, 9.72], [6.35, 0.11, 8.83], [9.8, 9.07, 9.42]]}}, "density": {"method": "The volume that VASP's r²SCAN+rVV10 gave after the learned potential's quench.", "known_error": "It was 4% from the measured density (root mean square) in 45 oxide glasses and dense films.", "g_per_cm3": 4.84}, "thermal_conductivity": {"method": "Calculated by the harmonic theory of Allen and Feldman, in r²SCAN+rVV10 without spin, by our plane-wave PAW DFT code. That relaxed the cell's atoms again at its volume, to 0.003 eV/Å, and found its force constants by perturbation theory, at 500 eV and Γ. They were interpolated to 4×4×4 wavevectors, with the long-ranged forces of the Born charges. A mode's diffusivity sums its couplings to the others by the heat flux, and we gave that sum's delta function a Gaussian's standard deviation of 1.5 meV, which is four spacings of the lower half of the modes. The modes have Bose–Einstein statistics, and the structure is frozen at every temperature. Anharmonicity, the long free paths of sound waves, any electrons' heat and a film's interfaces are left out.", "known_error": "It usually reads low, and it failed its check on films. For about 55 bulk oxide glasses at room temperature, it gave a median 0.8 of the measured value, and 0.65 to 1.1 for eight in ten. About a quarter of those were measured as diffusivities, which we multiplied by our own heat capacities. For 19 oxide and nitride films the median was 0.8 too, but that range was 0.5 to 1.6, and it predicted the changes between one laboratory's films no better than assuming none. In–Zn and In–Ga–Zn oxides read 0.45 to 0.75, and no oxide of Hf or Zr could be checked. Other temperatures are nearly unchecked, and the cold values can be much lower still, as Si₃N₄'s was at 100 K.", "at_300_k_w_per_m_k": 1.03, "along_x_y_and_z_at_300_k_w_per_m_k": [1.0, 1.02, 1.08], "by_temperature_w_per_m_k": {"100 K": 0.392, "150 K": 0.619, "200 K": 0.797, "250 K": 0.931, "300 K": 1.03, "400 K": 1.16, "500 K": 1.24, "600 K": 1.28}}, "dielectric_response": {"method": "Perturbation theory in r²SCAN+rVV10 by our DFT code, on a shifted 2×2×2 mesh, with the ions' part from the harmonic modes at Γ. One soft mode can dominate that part in a cell.", "known_error": "These weren't themselves checked against measurements. In 356 oxide cells both constants were a median 2% above those of a method in VASP, whose static constant erred by about 25% against measured oxides. That one was 1.6 to 1.8 times too high for five of nine films with much La or Zr, and only 0.4 to 0.6 of the four highest measured constants, those of Nb₂O₅, SrTa₂O₆, LaLuO₃ and a bismuth borate.", "electronic_dielectric_constant": 3.46, "static_dielectric_constant": 10.7, "mean_born_charges_e": {"Al": 2.99, "O": -2.06, "Ta": 5.25, "Ti": 4.54}}, "run_times": ["r²SCAN+rVV10 relaxation, perturbation theory with a field and Allen–Feldman sums in our DFT code (97 atoms): 411 s on 16 vCPUs (AMD EPYC)."]}